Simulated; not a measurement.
{"formula": "SrBiCuS3", "space_group": "Pnma", "property": "electric field gradients and quadrupole couplings", "method": {"name": "r²SCAN", "program": "dft", "known_error": "In our tests on 74 crystals, 83 quadrupole couplings of various elements lay typically 10% from the measured ones, and within 25% four times in five, though small ones can be far off."}, "notes": ["The gradients are for atoms at rest. Vzz is the tensor's principal value of largest size. A coupling is the size of eQVzz/h, for the isotope's tabulated quadrupole moment Q (Stone, IAEA, INDC(NDS)-0833, 2021, and for Bi arXiv:2503.19488). A site's number counts its element's sites in the structure's order. The gradients are calculated with harder PAW data than usual, which can change the gradients at elements other than Bi by about a tenth.", "Spin–orbit coupling is left out, which can move the gradients at and beside Bi. In our tests it moved some heavy elements' by next to nothing, and Bi's in Bi₂Se₃ by over half.", "The remaining notes are on the crystal's structure and ground state.", "r²SCAN puts Cu's and Ag's filled d levels too high, so such a compound's gap is typically 0.6 to 1.1 eV too narrow, and can close.", "With spin–orbit coupling a gap in r²SCAN is usually too narrow, so it needn't be nearer the real one than the gap without."], "caution": "Some of these results are doubtful; see the notes after them.", "structure": {"cell": {"a": 11.722, "b": 4.022, "c": 11.429}, "sites": [["Sr", "4c", 0.1771, 0.25, 0.0048], ["Bi", "4c", 0.4824, 0.25, 0.8135], ["Cu", "4c", 0.2676, 0.25, 0.2831], ["S", "4c", 0.1261, 0.25, 0.443], ["S", "4c", 0.2869, 0.25, 0.6989], ["S", "4c", 0.4515, 0.25, 0.354]], "relaxed_in": "r²SCAN", "starting_structure": "a guess, made by putting other elements into another crystal's structure, and relaxing or resizing it with learned potentials"}, "values": {"sites": {"Sr": {"Vzz_1e21_V_per_m2": 2.01, "asymmetry": 0.21, "isotope": "87Sr", "quadrupole_coupling_size_MHz": 14.8, "highest_NQR_line_MHz": 2.46}, "Bi": {"Vzz_1e21_V_per_m2": -28.0, "asymmetry": 0.2, "Vzz_axis": "towards a neighbouring S", "isotope": "209Bi", "quadrupole_coupling_size_MHz": 285, "highest_NQR_line_MHz": 47.4}, "Cu": {"Vzz_1e21_V_per_m2": 3.88, "asymmetry": 0.18, "isotope": "63Cu", "quadrupole_coupling_size_MHz": 20.6, "highest_NQR_line_MHz": 10.4}, "S1": {"Vzz_1e21_V_per_m2": -2.7, "asymmetry": 0.14, "isotope": "33S", "quadrupole_coupling_size_MHz": 4.54, "highest_NQR_line_MHz": 2.28}, "S2": {"Vzz_1e21_V_per_m2": 6.2, "asymmetry": 0.89, "isotope": "33S", "quadrupole_coupling_size_MHz": 10.4, "highest_NQR_line_MHz": 5.84}, "S3": {"Vzz_1e21_V_per_m2": 1.54, "asymmetry": 0.84, "isotope": "33S", "quadrupole_coupling_size_MHz": 2.58, "highest_NQR_line_MHz": 1.44}}}, "ground_state": {"method": "r²SCAN", "program": "dft", "energy_above_hull_meV_per_atom": 0, "magnetic_order": "none"}, "notes_on_the_results": {"notes": ["By Löwdin's projections, Bi's p orbital along the axis of Vzz holds 0.76 electrons, and the two across it 0.69 each on average. These counts move charge from anions to cations, so they compare only between sites with like neighbours, and to about 0.03 electron. In our tests an imbalance of under 0.2 electron followed the gradient poorly.", "Where the asymmetry is near 1, Vzz's sign and axis say little."]}, "run_times": {"this_property": ["r²SCAN single point with electric field gradients (24 atoms, 84 k-points, 800 eV cutoff): 33 s on 16 vCPUs (AMD EPYC).", "r²SCAN single point (24 atoms, 84 k-points): 23 s on 16 vCPUs (AMD EPYC).", "Together these used 15 vCPU-minutes."]}}